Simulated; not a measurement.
{"formula": "Sc2Co", "space_group": "I4/mmm", "property": "plasma frequency and Fermi velocity", "method": {"name": "r²SCAN", "program": "The DFT code and BoltzTraP2 26.3.1", "known_error": "In our tests on 28 metals, its plasma frequencies missed the measured ones by 13% in the median and were mostly too high, most of all in the magnets Fe and FeSn, at 1.7 and 2.6 times the measured."}, "notes": ["BoltzTraP2 interpolated the bands from 335 irreducible k-points. The sums over the Fermi surface are at 300 K, without spin–orbit coupling. The plasma frequency is Drude's, unscreened. All electrons are taken to have one mean free path λ, which isn't calculated. Correlations that make electrons heavier are left out.", "These are the figures of the magnetic order that is given, and can change much with that order.", "The remaining notes are on the crystal's structure and ground state.", "r²SCAN can give a metal moments that are too large, or that the real one lacks, and can choose the wrong order."], "structure": {"cell": {"a": 3.186, "c": 11.303}, "sites": [["Sc", "4e", 0, 0, 0.3661], ["Co", "2a", 0, 0, 0]], "relaxed_in": "r²SCAN", "starting_structure": "a calculated one from the Alexandria database"}, "values": {"plasma_frequency_eV": 3.15, "rms_fermi_velocity_1e5_m_per_s": 4.27, "resistivity_times_mean_free_path_1e-16_ohm_m2": 22.4, "spin_polarisation_of_current_percent": 100}, "ground_state": {"method": "r²SCAN", "program": "dft", "energy_above_hull_meV_per_atom": 0, "magnetic_order": "ferromagnetic"}, "notes_on_the_results": {"notes": ["The resistivity times λ is 21.7 × 10⁻¹⁶ Ω m² in the ab plane and 23.9 along c, with a harmonic mean of 22.4.", "The mean plasma frequency is 3.15 eV for the majority spin and 0.06 eV for the minority spin, which add in squares. In these sums the two spins have 0.40 and 0.00 states per eV and atom. With one relaxation time, the current's spin polarisation is 100%, in favour of the majority spin."]}, "run_times": {"this_property": ["r²SCAN single point with band energies (3 atoms, 4,096 k-points, bands at 117 k-points, spin-polarised): 43 s on 4 vCPUs (Intel Xeon).", "r²SCAN single point with band energies, 2 runs (3 atoms, 4,096 k-points, spin-polarised): 10 s (bands at 320 k-points) and 21 s (bands at 335 k-points) on 16 vCPUs (Intel Xeon).", "BoltzTraP2, band interpolation and Boltzmann transport, 2 runs (3 atoms, 6 bands): 5 s (117 irreducible k-points) and 6 s (335 irreducible k-points) on 4 vCPUs (AMD EPYC).", "Together these used 12 vCPU-minutes."]}}